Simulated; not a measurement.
{"formula": "W6Co6C", "space_group": "Fd-3m", "property": "magnetocrystalline anisotropy and orbital moments", "method": {"name": "r²SCAN with spin–orbit coupling, by second variation with a local stand-in for r²SCAN's exchange–correlation kernel in the spins' response", "program": "dft", "known_error": "We haven't tested its orbital moments against measurements."}, "notes": ["Orbital moments are means over a site's atoms, within atomic spheres, in second variation, and positive where parallel to the atom's spin.", "The finest k-mesh has 125 points, with 177 empty bands and a smearing of 0.1 eV.", "An element's sites are numbered as they come in the structure.", "The remaining notes are on the crystal's structure and ground state.", "r²SCAN puts the magnetic metals Cr, Fe and Co too low in energy beside many of their compounds, so one that has been made can seem unstable, most of all where that element is among its competing phases.", "r²SCAN can give a metal moments that are too large, or that the real one lacks, and can choose the wrong order."], "values": {"anisotropy_constant_MJ_per_m3": null, "spin_magnetisation_T": 0.7, "orbital_moments_μB": {"spins along a": {"W": -0.01, "Co1": 0.084, "Co2": 0.099}}}, "structure": {"origin_choice": 2, "cell": {"a": 10.887}, "sites": [["W", "48f", 0.4278, 0.125, 0.125], ["Co", "16c", 0, 0, 0], ["Co", "32e", 0.2051, 0.2051, 0.2051], ["C", "8b", 0.375, 0.375, 0.375]], "relaxed_in": "r²SCAN", "starting_structure": "a calculated one from the Open Quantum Materials Database"}, "ground_state": {"method": "r²SCAN", "program": "dft", "energy_above_hull_meV_per_atom": 40, "magnetic_order": "ferromagnetic"}, "notes_on_the_results": {"notes": ["Spin–orbit coupling is added to the collinear state by second variation. In r²SCAN the spin moments within atomic spheres are W 0.04, Co1 1.63, Co2 1.66 μB.", "The crystal and its order are cubic, so to second order in the coupling no direction is favoured. The fourth-order constant that is left isn't calculated. In a metal it is usually some hundredths of a MJ/m³, but can be much more where an atom has a large orbital moment."]}, "run_times": {"this_property": ["r²SCAN single point with force-theorem magnetic anisotropy (26 atoms, 5×5×5 k-mesh, spin-polarised): 49 s on 16 vCPUs (AMD EPYC)."]}}